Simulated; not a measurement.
{"formula": "La2AgSn2", "space_group": "C2/m", "property": "Bader charges", "method": {"name": "r²SCAN, with Bader's analysis of the density", "program": "our DFT code", "known_error": "In our tests on over 100 crystals, our DFT code's and VASP's mean charges of an element differed by 0.01 e in the median, and by about 0.3 e at most, in perchlorates, where our DFT code's match a calculation with all the electrons."}, "notes": ["Sites are numbered by element in the order of the structure's list, and are given only where an element's atoms differ by 0.05 e or more.", "A Bader charge is not an oxidation state: in a salt it's usually smaller, and in an alloy it also counts how the atoms share the space.", "Our own script averages the atoms' charges, and gives any maximum of the density on a bond between two like atoms of a non-metal or metalloid to those atoms.", "Electrons between the atoms, as in an electride, count as an atom's unless the density has a maximum there.", "The values leave out spin–orbit coupling.", "The remaining notes are on the crystal's structure and ground state.", "r²SCAN can give a metal moments that are too large, or that the real one lacks, and can choose the wrong order."], "caution": "The crystal's structure or ground state is in some doubt; see the notes after the results.", "structure": {"cell": {"a": 11.737, "b": 4.807, "c": 11.521, "beta": 117.92}, "sites": [["La", "4i", 0.0138, 0, 0.3322], ["La", "4i", 0.1859, 0, 0.1014], ["Ag", "4i", 0.2774, 0, 0.6497], ["Sn", "4i", 0.3583, 0, 0.4319], ["Sn", "4i", 0.4808, 0, 0.1189]], "relaxed_in": "r²SCAN", "starting_structure": "a calculated one from the Alexandria database"}, "values": {"mean_charges_e": {"La": 1.35, "Ag": -0.65, "Sn": -1.03}, "charges_of_unlike_sites_e": {"La1": 1.42, "La2": 1.28, "Sn1": -0.72, "Sn2": -1.33}, "mean_basin_volumes_Å3": {"La": 26.2, "Ag": 24.6, "Sn": 33.3}}, "ground_state": {"method": "r²SCAN", "program": "our DFT code", "energy_above_hull_meV_per_atom": 34, "magnetic_order": "antiferromagnetic", "kind_of_order_is_decided_in_this_method": false}, "notes_on_the_results": {"notes": ["The remaining notes are on the crystal's structure and ground state.", "The magnetic order is undecided, since the lowest states are too close to rank with confidence."]}, "run_times": {"this_property": ["Our DFT code, r²SCAN single point with Bader charges (20 atoms, 200 k-points, spin-polarised): 2.0 min on 16 vCPUs (AMD EPYC)."]}}